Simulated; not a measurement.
{"formula": "YNiSb", "space_group": "F-43m", "property": "point defect", "of": {"defect": "Y vacancy"}, "method": {"name": "HSE06 supercell at one k-point, with the atoms held where r²SCAN left them after a search in PBEsol, and corrected for its size", "program": "VASP 6.6.1, with our DFT code for the band gap and the permittivities, our DFT code for the step to the valence-band top, and pydefect 0.10.1 for the correction", "known_error": "This sort of defect wasn't checked systematically, but donors' levels deeper than 0.1 eV were 0.3 eV from measured ones on average, and anion vacancies' 0.5 eV. Any check of this hybrid's levels against measurement, here or in the notes, used r²SCAN's step from the supercell's highest filled level to the valence-band top. None was repeated with the hybrid's own step, which is used here. That step is calculated in our DFT code, and is taken to be the same in VASP."}, "notes": ["Each charge's spin was chosen at a k-point that splits degenerate levels, and in PBEsol unless another came close there, so a higher one may be the true one."], "caution": "Some of these results are doubtful; see the notes after them.", "values": {"host_band_gap_eV": 0.44, "stable_charges": [0, -1], "transition_levels": [{"charges": "0/-1", "above_valence_band_eV": 0.28, "below_conduction_band_eV": 0.16}]}, "structure": {"cell": {"a": 6.33}, "sites": [["Y", "4a", 0, 0, 0], ["Ni", "4c", 0.25, 0.25, 0.25], ["Sb", "4b", 0.5, 0.5, 0.5]], "relaxed_in": "r²SCAN", "starting_structure": "a measured one from the Crystallography Open Database"}, "ground_state": {"method": "r²SCAN", "program": "our DFT code", "energy_above_hull_meV_per_atom": 0, "magnetic_order": "none"}, "notes_on_the_results": {"notes": ["Charges from +3 to −3 were calculated, in a supercell of 48 atoms whose images lie 11.0 Å apart. There, at one mean-value k-point, away from Γ, VASP relaxed 19 defect structures with PBEsol, and then, with r²SCAN, the best at each charge that the defect held. A relaxation stops, often at its first step in the second functional, once it is predicted to gain under 4 meV more in the first or 8 meV in the second, and that gain is counted. One that runs out of steps may have up to 50 meV left. The size correction (after Kumagai and Oba) uses a static permittivity of 19.7.", "VASP then ran HSE06 on four of the defect's structures and on the perfect cell, with the atoms held. Those are the states that were stable in r²SCAN or might become so, and the hybrid hasn't tested any other charge. The valence-band top is the perfect cell's highest level, moved by HSE06's own step from its k-point to the true top, and the gap of 0.4 eV is HSE06's by our DFT code. These values leave out spin–orbit coupling, which narrows the ground state's gap by 0.04 eV. The step from the perfect cell's highest filled level to the valence-band top is 0.62 eV, by two HSE06 runs in our DFT code on r²SCAN's structures: the perfect supercell at its one k-point, and the crystal's own cell on a k-mesh. Having only one k-point shifts that level, usually downwards through the exact exchange, and counting the step from it cancels that error.", "As the Fermi level rises through the gap, the defect's charge goes from 0 to −1. (0/−1) lies 0.28 eV above the valence-band top and 0.16 eV below the conduction-band bottom. No positive state was found to be stable in the gap.", "Counting from the valence-band top, the study from r²SCAN's energies, in the same gap, has (0/−1) at 0.13 eV; (−1/−2) at 0.31 eV.", "At a charge of 0, with three unpaired electrons and 89% of the atoms' spin on four Ni, its 4 nearest Ni (at first 2.74 Å away) move about 0.15 Å inwards, and its 6 nearest Sb (at first 3.17 Å away) move about 0.05 Å inwards. At a charge of −1, with two unpaired electrons and 85% of the atoms' spin on two Ni, its 4 nearest Ni (at first 2.74 Å away) move about 0.1 Å inwards, and its 6 nearest Sb (at first 3.17 Å away) move about 0.05 Å inwards.", "At a charge of −2, HSE06 leaves a force of 0.8 eV/Å, net of any in the perfect cell, on an atom of a localised state that misses being stable by 0.02 eV, so that state might gain up to some tenths of an eV by relaxing.", "The remaining notes are on the crystal's structure and ground state.", "Without spin–orbit coupling, a narrow gap in r²SCAN of a compound of Sb, Te, Hg or Tl can be too wide as well as too narrow."]}, "run_times": {"this_property": ["Our DFT code, r²SCAN single point (3 atoms, 5×5×5 k-mesh): 6 s on 4 vCPUs (AMD EPYC).", "Our DFT code, HSE06 single point with band energies (3 atoms, 6×6×6 k-mesh, bands at 1 k-point): 15 s on 16 vCPUs (AMD EPYC).", "Our DFT code, r²SCAN single point with band energies (3 atoms, 7×7×7 k-mesh, bands at 4 k-points): 5 s on 4 vCPUs (AMD EPYC).", "Our DFT code, r²SCAN DFPT Γ-point phonons, permittivity and Born charges with their ground state (3 atoms, 7×7×7 k-mesh, further k-points of its own for the field's response): 22 s on 4 vCPUs (AMD EPYC).", "pydefect, finite-size charge corrections, 25 runs: 2 to 3 s each on 4 vCPUs (AMD EPYC), summing to 56 s.", "Our DFT code, HSE06 single point of the perfect supercell for the step to the valence-band top (48 atoms, 1 k-point): 34 s on 16 vCPUs (Intel Xeon).", "Our DFT code, HSE06 single point with band edges for the step to the valence-band top (3 atoms, 392 k-points): 17 s on 16 vCPUs (Intel Xeon).", "Its runs, timed or not, include those on the perfect crystal, and the semilocal search for the defect's structures."]}}